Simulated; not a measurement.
{"formula": "Hg3SbI3", "space_group": "Pm", "property": "electric field gradients and quadrupole couplings", "method": {"name": "r²SCAN+rVV10", "program": "dft", "known_error": "These runs use's own PAW data, which differ from the ground state's."}, "notes": ["The gradients are for atoms at rest. Vzz is the tensor's principal value of largest size. A coupling is the size of eQVzz/h, for the isotope's tabulated quadrupole moment Q (Stone, IAEA, INDC(NDS)-0833, 2021). A site's number counts its element's sites in the structure's order.", "Spin–orbit coupling is left out, which can move the gradients at and beside Hg, Sb and I. In our tests it moved some heavy elements' by next to nothing, and Bi's in Bi₂Se₃ by over half."], "caution": "Some of these results are doubtful; see the notes after them.", "values": {"sites": {"Hg1": {"Vzz_1e21_V_per_m2": -30.6, "asymmetry": 0.12, "Vzz_axis": "towards a neighbouring Sb", "isotope": "201Hg", "quadrupole_coupling_size_MHz": 287, "highest_NQR_line_MHz": 144}, "Hg2": {"Vzz_1e21_V_per_m2": -42.7, "asymmetry": 0.04, "Vzz_axis": "along its bonds to I and Sb", "isotope": "201Hg", "quadrupole_coupling_size_MHz": 399, "highest_NQR_line_MHz": 200}, "Hg3": {"Vzz_1e21_V_per_m2": 41.9, "asymmetry": 0.69, "Vzz_axis": "at 88° to its shortest bond (to Sb)", "isotope": "201Hg", "quadrupole_coupling_size_MHz": 392, "highest_NQR_line_MHz": 211}, "Sb": {"Vzz_1e21_V_per_m2": -9.24, "asymmetry": 0.98, "isotope": "121Sb", "quadrupole_coupling_size_MHz": 121, "highest_NQR_line_MHz": 32.2}, "I1": {"Vzz_1e21_V_per_m2": -54.1, "asymmetry": 0.29, "isotope": "127I", "quadrupole_coupling_size_MHz": 900, "highest_NQR_line_MHz": 266}, "I2": {"Vzz_1e21_V_per_m2": -28.1, "asymmetry": 0.17, "isotope": "127I", "quadrupole_coupling_size_MHz": 468, "highest_NQR_line_MHz": 140}, "I3": {"Vzz_1e21_V_per_m2": 33.6, "asymmetry": 0.43, "isotope": "127I", "quadrupole_coupling_size_MHz": 559, "highest_NQR_line_MHz": 162}}}, "structure": {"cell": {"a": 7.464, "b": 4.922, "c": 7.295, "beta": 102.15}, "sites": [["Hg", "1a", 0, 0, 0], ["Hg", "1a", 0.4516, 0, 0.8821], ["Hg", "1b", 0.6813, 0.5, 0.3278], ["Sb", "1a", 0.7242, 0, 0.1841], ["I", "1a", 0.1105, 0, 0.649], ["I", "1b", 0.2361, 0.5, 0.1675], ["I", "1b", 0.6461, 0.5, 0.709]], "relaxed_in": "r²SCAN+rVV10", "starting_structure": "a calculated one from the Alexandria database"}, "ground_state": {"method": "r²SCAN+rVV10", "program": "dft", "energy_above_hull_meV_per_atom": 39, "magnetic_order": "none"}, "notes_on_the_results": {"notes": ["We haven't compared a gradient at Hg1, Hg2 and Hg3 with measurement, so the known error doesn't cover it.", "Where the asymmetry is near 1, Vzz's sign and axis say little.", "The remaining notes are on the crystal's structure and ground state.", "The crystal's relaxation moved far from the starting structure.", "At its size, the gap in r²SCAN+rVV10 is typically 20 to 40% too narrow, by our tests, and can be under half the real one."]}, "run_times": {"this_property": ["r²SCAN+rVV10 single point with electric field gradients (7 atoms, 150 k-points): 66 s on 4 vCPUs (Intel Xeon)."]}}